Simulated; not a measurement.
{"formula": "BeP2O6", "space_group": "P2_1/c", "property": "elastic stiffness", "method": {"name": "r²SCAN, from the stresses under strains of about 1% with the atoms relaxed, at 0 K", "program": "dft", "known_error": "In our tests of r²SCAN on semiconductors and insulators without moments, the bulk modulus was typically 6% from the measured one (167 crystals), and the shear modulus 4%, mostly too high (57)."}, "notes": ["The constants are the independent ones, in Voigt's notation, with x along a and y in the plane of a and b.", "The first three moduli are a polycrystal's, as Hill's means of Reuss's and Voigt's bounds, and they give the sound speeds and the Debye temperature. The hydrostatic bulk modulus is a single crystal's, in the limit of zero pressure. The minimum conductivity is Cahill's estimate of what vibrations alone would carry in the same solid fully disordered, at high temperature, and isn't the crystal's.", "An elastically stable crystal can still have unstable vibrations.", "The remaining notes are on the crystal's structure and ground state.", "The gap in r²SCAN is typically 20 to 30% too narrow, by our tests."], "caution": "Some of these results are doubtful; see the notes after them.", "structure": {"cell": {"a": 4.858, "b": 12.877, "c": 7.263, "beta": 113.15}, "sites": [["Be", "4e", 0.1371, 0.0668, 0.2629], ["P", "4e", 0.467, 0.65, 0.4198], ["P", "4e", 0.4798, 0.6314, 0.8301], ["O", "4e", 0.2238, 0.5717, 0.3399], ["O", "4e", 0.2396, 0.5522, 0.7671], ["O", "4e", 0.2447, 0.1139, 0.4871], ["O", "4e", 0.2687, 0.1381, 0.1325], ["O", "4e", 0.3229, 0.7377, 0.8508], ["O", "4e", 0.4095, 0.1564, 0.8435]], "relaxed_in": "r²SCAN", "starting_structure": "a measured one from the Crystallography Open Database"}, "values": {"bulk_modulus_GPa": 49.7, "shear_modulus_GPa": 42.8, "young_modulus_GPa": 99.7, "poisson_ratio": 0.17, "elastically_stable": true, "elastic_constants_GPa": {"C11": 67.5, "C12": -8.0, "C13": 26.2, "C22": 166, "C23": 24.5, "C33": 215, "C44": 40.9, "C55": 36.8, "C66": 28.0, "C15": -0.3, "C25": -22.4, "C35": -34.1, "C46": -1.6}, "density_g_per_cm3": 2.65, "hydrostatic_bulk_modulus_GPa": 40.1, "bulk_modulus_bounds_GPa": [40.1, 59.4], "shear_modulus_bounds_GPa": [37.3, 48.2], "universal_anisotropy_index": 1.9, "bulk_over_shear_modulus": 1.16, "young_moduli_along_x_y_z_GPa": [63.3, 151, 173], "linear_compressibilities_along_x_y_z_per_TPa": [14.4, 7.25, 3.26], "longitudinal_sound_speed_km_per_s": 6.34, "transverse_sound_speed_km_per_s": 4.01, "mean_sound_speed_km_per_s": 4.41, "debye_temperature_K": 581, "minimum_lattice_thermal_conductivity_W_per_m_K": 1.6}, "ground_state": {"method": "r²SCAN", "program": "dft", "energy_above_hull_meV_per_atom": 0, "magnetic_order": "none"}, "notes_on_the_results": {"notes": ["The crystal is so anisotropic that its polycrystal's bulk modulus, and what follows from that, is only a rough guide."]}, "run_times": {"this_property": ["r²SCAN relaxation in a fixed cell for the elastic constants, 9 runs (36 atoms, 48 k-points): from 12 s (2 steps) to 29 s (6 steps) on 16 vCPUs (AMD EPYC), summing to 3.4 min."]}}